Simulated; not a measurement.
{"formula": "Au4In3Si", "space_group": "Pmm2", "property": "Mössbauer parameters", "of": {"nucleus": "197Au"}, "method": {"name": "r²SCAN", "program": "dft", "known_error": "Those of linear gold(I) were 11 to 38% too small, and those of square-planar gold(III) up to 1.9 mm/s off, most of all where the measured one is near zero."}, "notes": ["Spin–orbit coupling is left out, which can move the gradients at and beside Au and In. In our tests it moved some heavy elements' by next to nothing, and Bi's in Bi₂Se₃ by over half.", "The line was fitted to shifts from −1.47 to +2.45 mm/s, so one outside that range may be further off."], "values": {"sites": {"Au1": {"isomer_shift_mm_per_s": null, "quadrupole_splitting_mm_per_s": 1.28, "Vzz_1e21_V_per_m2": 11.3, "asymmetry": 0.64, "Vzz_axis": "along a"}, "Au2": {"isomer_shift_mm_per_s": null, "quadrupole_splitting_mm_per_s": 1.44, "Vzz_1e21_V_per_m2": 13.6, "asymmetry": 0.14, "Vzz_axis": "along a"}, "Au3": {"isomer_shift_mm_per_s": null, "quadrupole_splitting_mm_per_s": 1.11, "Vzz_1e21_V_per_m2": 10.0, "asymmetry": 0.51, "Vzz_axis": "along a"}, "Au4": {"isomer_shift_mm_per_s": null, "quadrupole_splitting_mm_per_s": 1.19, "Vzz_1e21_V_per_m2": 11.2, "asymmetry": 0.23, "Vzz_axis": "along a"}}}, "structure": {"cell": {"a": 3.657, "b": 4.16, "c": 10.579}, "sites": [["Au", "1a", 0, 0, 0], ["Au", "1b", 0, 0.5, 0.184], ["Au", "1c", 0.5, 0, 0.5204], ["Au", "1d", 0.5, 0.5, 0.7205], ["In", "1a", 0, 0, 0.7444], ["In", "1b", 0, 0.5, 0.4526], ["In", "1c", 0.5, 0, 0.2519], ["Si", "1d", 0.5, 0.5, 0.9621]], "relaxed_in": "r²SCAN", "starting_structure": "a guess, made by putting other elements into another crystal's structure, and relaxing or resizing it with learned potentials"}, "ground_state": {"method": "r²SCAN", "program": "dft", "energy_above_hull_meV_per_atom": 106, "magnetic_order": "none"}, "notes_on_the_results": {"notes": ["The parameters are for atoms at rest. Velocities are for the γ ray of 77.3 keV. The splitting has the sign of eQVzz, for the ground level's tabulated quadrupole moment Q of +547 mb (Stone, IAEA, INDC(NDS)-0833, 2021). A site's number counts its element's sites in the structure's order.", "At Au1 the isomer shift comes out as +3.39 mm/s.", "At Au2 the isomer shift comes out as +3.22 mm/s.", "At Au3 the isomer shift comes out as +3.50 mm/s.", "At Au4 the isomer shift comes out as +3.99 mm/s.", "By Löwdin's projections in the DFT code, Au1's d orbitals hold 9.60 electrons, and dxy + dx²−y² − (dxz + dyz)/2 − dz² is −0.02, with z along the axis of Vzz; Au2's d orbitals hold 9.63 electrons, and dxy + dx²−y² − (dxz + dyz)/2 − dz² is −0.01, with z along the axis of Vzz; Au4's d orbitals hold 9.62 electrons, and dxy + dx²−y² − (dxz + dyz)/2 − dz² is −0.02, with z along the axis of Vzz. These counts move charge from anions to cations, so they compare only between sites with like neighbours, and to about 0.03 electron. A positive imbalance makes Vzz more positive, but uneven p orbitals, which aren't counted, often outweigh it.", "The isomer shift is against a source in Pt, from the density at the nucleus by a straight line that is fitted to the measured shifts of 12 sites. It misses those by nearly a fifth of their range, so the shift isn't given as a value."]}, "run_times": {"this_property": ["r²SCAN single point with electric field gradients (8 atoms, 2,520 k-points): 4.8 min on 4 vCPUs (Intel Xeon).", "r²SCAN single point with electric field gradients on a coarser k-mesh as a check (8 atoms, 1,144 k-points): 1.9 min on 4 vCPUs (Intel Xeon).", "r²SCAN single point (8 atoms, 540 k-points): 83 s on 4 vCPUs (Intel Xeon).", "Together these used 32 vCPU-minutes."]}}